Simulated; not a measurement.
{"formula": "LaPdZn3", "space_group": "Cmcm", "property": "plasma frequency and Fermi velocity", "method": {"name": "r²SCAN", "program": "The DFT code and BoltzTraP2 26.3.1", "known_error": "In our tests on 28 metals, its plasma frequencies missed the measured ones by 13% in the median and were mostly too high, most of all in the magnets Fe and FeSn, at 1.7 and 2.6 times the measured."}, "notes": ["BoltzTraP2 interpolated the bands from 3432 irreducible k-points. The sums over the Fermi surface are at 300 K, without spin–orbit coupling. The plasma frequency is Drude's, unscreened. All electrons are taken to have one mean free path λ, which isn't calculated. Correlations that make electrons heavier are left out."], "caution": "The crystal's structure or ground state is in some doubt; see the notes after the results.", "structure": {"cell": {"a": 5.707, "b": 10.048, "c": 6.784}, "sites": [["La", "4c", 0, 0.2385, 0.25], ["Pd", "4c", 0, 0.6384, 0.25], ["Zn", "4c", 0, 0.8882, 0.25], ["Zn", "8e", 0.2697, 0, 0]], "relaxed_in": "r²SCAN", "starting_structure": "a calculated one from the Alexandria database"}, "values": {"plasma_frequency_eV": 3.56, "rms_fermi_velocity_1e5_m_per_s": 6.11, "resistivity_times_mean_free_path_1e-16_ohm_m2": 25.4, "lowest_plasma_frequency_eV": 2.77, "highest_plasma_frequency_eV": 4.27, "resistivity_times_mean_free_path_along_best_axis_1e-16_ohm_m2": 18.6, "resistivity_times_mean_free_path_along_worst_axis_1e-16_ohm_m2": 37.9}, "ground_state": {"method": "r²SCAN", "program": "dft", "energy_above_hull_meV_per_atom": 26, "magnetic_order": "none"}, "notes_on_the_results": {"notes": ["The plasma frequency is 4.27 eV along c, 3.48 along a and 2.77 along b, with a root mean square of 3.56. On their own k-mesh, these sums have 0.25 states per eV and atom at the Fermi level.", "The resistivity times λ is 18.6 × 10⁻¹⁶ Ω m² along c, 26.4 along a and 37.9 along b, with a harmonic mean of 25.4.", "The remaining notes are on the crystal's structure and ground state.", "The crystal's relaxation moved far from the starting structure."]}, "run_times": {"this_property": ["r²SCAN single point with band energies, 10 runs (10 atoms, 240 k-points): from 9 s (bands at 76 k-points) to 42 s (bands at 1,716 k-points) on 16 vCPUs (AMD EPYC), summing to 3.8 min.", "BoltzTraP2, band interpolation and Boltzmann transport, 4 runs (10 atoms, 6 bands): from 5 s (76 irreducible k-points) to 14 s (1,278 irreducible k-points) on 4 vCPUs (AMD EPYC), summing to 31 s.", "BoltzTraP2, band interpolation and Boltzmann transport (10 atoms, 6 bands, 3,432 irreducible k-points): 35 s on 32 vCPUs (Intel Xeon).", "Together these used 82 vCPU-minutes."]}}